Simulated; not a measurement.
{"formula": "Sr2Pd5Sn4", "space_group": "Fmmm", "property": "Mössbauer parameters", "of": {"nucleus": "119Sn"}, "method": {"name": "r²SCAN", "program": "dft", "known_error": "In our tests its isomer shifts missed 27 measured ones by 0.12 mm/s on average, and its splittings were typically a quarter off, and too large for tin(II)."}, "notes": ["The parameters are for atoms at rest. Velocities are for the γ ray of 23.87 keV. The splitting has the sign of eQVzz, for the excited level's tabulated quadrupole moment Q of −132 mb (Stone, IAEA, INDC(NDS)-0833, 2021).", "The isomer shift is against CaSnO₃ or SnO₂, from the density at the nucleus by a straight line that is fitted to the measured shifts of 27 sites. How well it ranks similar crystals hasn't been tested.", "Spin–orbit coupling is left out, which can move the gradients at and beside Sn. In our tests it moved some heavy elements' by next to nothing, and Bi's in Bi₂Se₃ by over half."], "structure": {"cell": {"a": 6.087, "b": 10.514, "c": 15.952}, "sites": [["Sr", "8i", 0, 0, 0.3638], ["Pd", "4a", 0, 0, 0], ["Pd", "8e", 0.25, 0.25, 0], ["Pd", "8f", 0.25, 0.25, 0.25], ["Sn", "16m", 0, 0.1591, 0.128]], "relaxed_in": "r²SCAN", "starting_structure": "a calculated one from the Alexandria database"}, "values": {"sites": {"Sn": {"isomer_shift_mm_per_s": 1.85, "quadrupole_splitting_mm_per_s": 1.38, "Vzz_1e21_V_per_m2": -15.7, "asymmetry": 0.63, "Vzz_axis": "at 26° to its shortest bond (to Pd)"}}}, "ground_state": {"method": "r²SCAN", "program": "dft", "energy_above_hull_meV_per_atom": 69, "magnetic_order": "none"}, "notes_on_the_results": {"notes": ["By Löwdin's projections, Sn's valence shell holds 1.37 s and 2.81 p electrons, of which the p orbital along the axis of Vzz holds 1.02 electrons, and the two across it 0.89 each on average. These counts move charge from anions to cations, so they compare only between sites with like neighbours, and to about 0.03 electron. In our tests an imbalance of under 0.2 electron followed the gradient poorly. In a few test crystals an s electron was worth about +3.6 mm/s of shift, and a p electron −0.4."]}, "run_times": {"this_property": ["r²SCAN single point with electric field gradients, 2 runs (11 atoms): 10 s (384 k-points) and 31 s (768 k-points) on 16 vCPUs (Intel Xeon).", "r²SCAN single point (11 atoms, 384 k-points): 23 s on 16 vCPUs (Intel Xeon).", "Together these used 17 vCPU-minutes."]}}